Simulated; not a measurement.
{"formula": "Na2UF8", "space_group": "I4/mmm", "property": "point defect", "of": {"defect": "U vacancy"}, "method": {"name": "r²SCAN supercell at one k-point, searched from several starting structures in PBEsol, corrected for its size, and set against HSE06's band edges", "program": "VASP 6.6.1, with our DFT code for the band edges and the permittivity, and pydefect 0.10.1 for the correction"}, "notes": ["Charges from +2 to −6 were calculated, in a supercell of 55 atoms whose images lie 10.1 Å apart. There, at one mean-value k-point, away from Γ, VASP relaxed 17 defect structures with PBEsol, and then, with r²SCAN, the best at each charge that the defect held. A relaxation stops, often at its first step in the second functional, once it is predicted to gain under 4 meV more in the first or 8 meV in the second, and that gain is counted. One that runs out of steps may have up to 50 meV left. The size correction (after Kumagai and Oba) uses a static permittivity of 4.5 to 6.3 by axis.", "The band edges are HSE06's, by our DFT code, 4.7 eV apart. Aligned by the mean electrostatic potential, HSE06's valence-band top lies 1.05 eV below r²SCAN's, and its conduction-band bottom 0.40 eV above r²SCAN's, whose gap is 3.22 eV with the supercell's settings. These values leave out spin–orbit coupling, which narrows the ground state's gap by 0.18 eV. Unless it is said below, a deep level stays put while those edges move, so its depth changes by that edge's shift.", "Only the nearest neighbours are listed, so longer bonds may be left out.", "The remaining notes are on the crystal's structure and ground state.", "In our tests against measurement, r²SCAN bound uranium's fluorides and chlorides too strongly, by 0.06 to 0.24 eV per atom, and most at its highest valences.", "Where empty 5f levels set the gap, that in r²SCAN can be far narrower than a hybrid functional's, and we haven't tested it against measurement.", "With spin–orbit coupling a gap in r²SCAN is usually too narrow, so it needn't be nearer the real one than the gap without."], "caution": "Some of these results are doubtful; see the notes after them.", "structure": {"cell": {"a": 5.497, "c": 10.466}, "sites": [["Na", "4d", 0, 0.5, 0.25], ["U", "2a", 0, 0, 0], ["F", "16m", 0.2215, 0.2215, 0.1182]], "relaxed_in": "r²SCAN", "starting_structure": "a calculated one from the Materials Project"}, "values": {"stable_charges": null, "transition_levels": null, "formation_energy_with_fermi_level_at_valence_band_top_eV": null, "formation_energy_with_fermi_level_in_mid_gap_eV": null}, "ground_state": {"method": "r²SCAN", "program": "our DFT code", "energy_above_hull_meV_per_atom": 0, "magnetic_order": "none"}, "notes_on_the_results": {"notes": ["The defect's levels aren't settled, since at a charge of +2, −1, −2, −4 and −6 the whole cell rearranged. Started from the same rearrangement, the perfect supercell gains nothing that matters in PBEsol, so the rearrangement is the defect's own, and reaches too far for this cell.", "The study goes on without counting those runs of the defect, so none of the numbers below is settled. That leaves no calculated state at a charge of +2, −1, −2, −4 and −6, though one there may be stable. It may lie far lower, so any formation energy below may be far too high, and any charge beyond those that were calculated is a guess. As the Fermi level rises through the gap, the defect's charge goes from +1 to 0. (+1/0) lies 3.45 eV above the valence-band top and 1.21 eV below the conduction-band bottom.", "At a charge of 0, one F atom nearby moves 1.1 Å, and then has 2 F at 1.69 Å, while 5 other F atoms move 0.6 to 1.0 Å, and 6 atoms have between them formed 4 F–F bonds of 1.64 to 1.69 Å. At a charge of +1, with one unpaired electron and 82% of the atoms' spin on four F, one F atom nearby moves 1.9 Å, and then has 2 F at 1.95 to 2.12 Å and 2 Na at 2.32 to 2.37 Å, while 4 other F atoms move 1.1 to 1.5 Å, and 4 atoms have between them formed 2 F–F bonds of 1.46 to 1.48 Å.", "Formation energy, not settled: 9.21 eV with the Fermi level in mid-gap (6.87 eV at the valence-band top and 10.32 eV at the conduction-band bottom), under the conditions of growth that favour the defect most, with a chemical potential, counted from the element at 0 K, of −18.51 eV for U, in equilibrium with F₂ gas at 1000 K and 1 bar and solid NaF from the Materials Project. Under the conditions that favour it least, it costs 2.40 eV more.", "At a charge of 0 the defect can capture a hole from the valence-band top, which frees 3.45 eV. Its luminescence isn't settled, since its levels aren't, so these numbers are only for information. The atoms then move, by 11.7 amu^½ Å in mass-weighted distance, and give 2.06 eV to phonons, so the emission peaks at 1.39 eV. Of that relaxation, 0.39 eV is the correction for the cell's size, mostly for the ions' polarisation beyond it. The motion and its forces are only those within the cell. By the forces that set off that motion, the phonons' mean energy is 13 meV, and so the Huang–Rhys factor is 156. That makes the band 0.39 eV wide at half its height in the cold, and 0.78 eV at 300 K. The two states' parabolas cross 0.23 eV up, which is the classical barrier to capture without light. Any error in HSE06's gap passes into these energies.", "At a charge of +2, −1, −2, −4 and −6 at least one starting structure didn't settle, or rearranged the whole cell, and is left out. At a charge of −4 or above, the vacancy's holes can bond the anions around it in many ways. So further starting structures brought those anions together, or moved one towards the empty site. The most promising new structures, if any, were also relaxed in r²SCAN, and count where it finds them clearly lower. A still lower one isn't ruled out. Much of the conduction-band bottom lies on U, whose 5f levels r²SCAN misplaces, so the defect's levels are less sure than usual.", "These further numbers aren't settled. States at a charge of +2, −1, −2, −4 and −6 aren't counted, since the whole cell rearranged. If they are counted, then by r²SCAN's own states, at +2, +1, 0, −1, −2, −4 and −6, (+2/+1) lies 1.84 eV above the valence-band top, (+1/−1) lies 2.22 eV above the valence-band top, (−1/−2) lies 1.08 eV below the conduction-band bottom, the uncounted state at a charge of −4 misses being stable by 3.35 eV and the uncounted state at a charge of −6 misses being stable by 6.78 eV. The formation energy in mid-gap is then 8.98 eV, under the conditions of growth that favour the defect most."], "on_the_method": {"known_error": "This sort of defect wasn't checked systematically, but donors' levels deeper than 0.1 eV were 0.4 eV from measured ones on average, and anion vacancies' 0.6 eV; formation energies were 0.5 eV off for Schottky and Frenkel pairs, nearly all in halides, and a like calculation of neutral oxygen vacancies was 0.8 eV off."}}, "run_times": {"this_property": ["Our DFT code, r²SCAN single point (11 atoms, 75 k-points): 13 s on 4 vCPUs (Intel Xeon).", "Our DFT code, HSE06 single point with band energies (11 atoms, 32 k-points, bands at 1 k-point): 14 s on 16 vCPUs (AMD EPYC).", "Our DFT code, r²SCAN single point with band energies (11 atoms, 147 k-points, bands at 4 k-points): 9 s on 4 vCPUs (Intel Xeon).", "Our DFT code, r²SCAN DFPT Γ-point phonons, permittivity and Born charges with their ground state (11 atoms, 75 k-points): 88 s on 16 vCPUs (AMD EPYC).", "pydefect, finite-size charge corrections, 22 runs: 1 to 3 s each on 4 vCPUs (AMD EPYC), summing to 47 s.", "Its runs, timed or not, include those on the perfect crystal, and any on an element, but not those behind its hull of competing phases."]}}